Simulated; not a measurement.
{"formula": "In2Ga8Al", "space_group": "P4/mmm", "property": "relaxed structure and formation energy", "method": {"name": "r²SCAN", "program": "dft", "known_error": "On alloys and other crystals with few anions or none in our tests, it missed measured formation enthalpies by 0.05 eV per atom and volumes by 1.5% on average. Its competing phases and elements may have used any of our builds. Put on one zero, their energies agreed within 0.13 meV per atom in nine of ten, but about one magnetic run in fifty ended in another state."}, "notes": ["The hull is built from a list of measured and predicted phases of these elements, in the same method. Most of those were relaxed by a learned potential and then loosely by DFT, which in a few left the potential's cell as it was.", "The states at the Fermi level are averaged over about 0.1 eV.", "A label such as Ga1 counts that element's sites, in the structure's order.", "The formation energy is relative to tetragonal In, α-Ga and fcc Al.", "Our list of phases has no other structure of this formula, so none was compared."], "caution": "Some of these results are doubtful; see the notes after them.", "values": {"formation_energy_eV_per_atom": 0.106, "energy_above_hull_meV_per_atom": 106, "cohesive_energy_eV_per_atom": 2.72, "band_gap_eV": 0.0, "states_at_fermi_level_per_eV_per_atom": 0.4, "unenhanced_sommerfeld_coefficient_mJ_per_K2_per_mol_of_atoms": 0.94, "density_g_per_cm3": 6.06, "volume_Å3_per_atom": 20.28, "magnetic_order": "none", "dimensions_of_bonding": 3, "is_polar": false, "nearest_neighbours_Å": {"Ga–Al": 2.68, "Ga–Ga": 2.75, "In–Ga": 3.0}, "neighbours": {"In": "8 Ga (4 at 3.00 and 4 at 3.07 Å)", "Ga1": "4 Ga at 2.76 Å and 4 In at 3.07 Å", "Ga2": "4 Ga at 2.75 Å and 4 In at 3.00 Å", "Ga3": "2 Al at 2.68 Å and 6 Ga (2 at 2.75 and 4 at 2.76 Å)", "Al": "8 Ga at 2.68 Å [distorted cube]"}, "shortest_distances_of_other_pairs_Å": {"In–In": 3.9, "Al–Al": 3.9}, "lowest_mixture_of_other_formulas": [{"formula": "Ga", "share_of_atoms": 0.727}, {"formula": "In", "share_of_atoms": 0.182}, {"formula": "Al", "share_of_atoms": 0.091}], "energy_above_that_mixture_meV_per_atom": 106}, "structure": {"cell": {"a": 3.899, "c": 14.67}, "sites": [["In", "2g", 0, 0, 0.3384], ["Ga", "2e", 0, 0.5, 0.5], ["Ga", "2h", 0.5, 0.5, 0.2574], ["Ga", "4i", 0, 0.5, 0.1254], ["Al", "1a", 0, 0, 0]], "relaxed_in": "r²SCAN", "before_relaxation": {"source": "a calculated one from the Alexandria database", "space_group": "P4/mmm", "cell": {"a": 4.206, "c": 12.947}, "sites": [["In", "2g", 0, 0, 0.3191], ["Ga", "2e", 0, 0.5, 0.5], ["Ga", "2h", 0.5, 0.5, 0.294], ["Ga", "4i", 0, 0.5, 0.1327], ["Al", "1a", 0, 0, 0]]}}, "notes_on_the_results": {"notes": ["DFT reaches this structure both by itself and after a learned potential has taken the relaxation's first steps. No distortion of lower symmetry was looked for, except any that an order of spins or orbitals brings, so the crystal may be unstable against one.", "The crystal's relaxation moved far from the starting structure.", "No moments survive from a start with parallel spins."]}, "run_times": {"relaxation_and_ground_state": ["The learned potential PET-MAD, first guess at the structure, which DFT may not use (11 atoms): 20 s on 4 vCPUs (AMD EPYC).", "r²SCAN single point, 5 runs (11 atoms): from 10 s (36 k-points, spin-polarised) to 29 s (392 k-points) on 4 vCPUs (Intel Xeon), summing to 96 s.", "r²SCAN relaxation, 2 runs (11 atoms): 10 s (196 k-points, 4 steps) and 15 s (392 k-points, 5 steps) on 16 vCPUs (Intel Xeon).", "r²SCAN relaxation, 3 runs (11 atoms): from 9 s (64 k-points, 2 steps) to 20 s (64 k-points, 10 steps) on 4 vCPUs (Intel Xeon), summing to 44 s.", "r²SCAN single point with band energies (11 atoms, 196 k-points, bands at 111 k-points): 16 s on 16 vCPUs (Intel Xeon).", "Together these used 22 vCPU-minutes."]}}